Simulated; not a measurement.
{"formula": "Ba2CaCu3F14", "space_group": "C2/c", "property": "lattice thermal conductivity", "of": {"temperature_K": 300}, "method": {"name": "the phonons' Boltzmann equation with three-phonon, four-phonon and isotope scattering but none by spins, and wave-like tunnelling between branches, on forces from r²SCAN", "program": "The DFT code, phono3py 4.13 and FourPhonon 1.3, with our own scripts for the force constants", "known_error": "In our test of r²SCAN near 300 K on 7 crystals with such strongly damped phonons, it was typically a factor of 1.4 from the measured value, and mostly too low. None of those was a metal or a magnet, or held hydrogen."}, "notes": ["The crystal is taken as perfectly ordered, and any mixing of its elements on one kind of site, as in a solid solution, would usually lower the conductivity, and greatly if their masses differ widely.", "The conductivity is a mean over directions, for the perfect lattice as it is at 0 K, whether or not that survives to this temperature.", "The force constants were fitted to the forces in 36 randomly displaced supercells, with Born charges found by perturbation theory with PBEsol+U, on the crystal as relaxed in that, with a U of 7 eV on Cu.", "The strongest bonds set the cubic forces' share, which says little of a loosely held atom.", "The carriers' medians are weighted by the heat that each mode carries, and that of the free path needn't be the product of the other two. These medians follow whichever modes still carry the heat, so more scattering can raise them.", "Branches are counted from the lowest at each wavevector.", "The phonons' mesh has 126 wavevectors, and a listed mode's share of the heat is that of all its equivalent wavevectors together. The modes nearest Γ also stand for the longer waves that the mesh misses, so their shares, and those of the lowest frequencies, depend on the mesh.", "Tunnelling between branches is in the conductivity, and is left out of the shares of the heat and of the medians.", "An element's sites are numbered in the order in which the structure lists them.", "The heat capacity and the diffusivity too are the vibrations' alone.", "Wavevectors q are in the reciprocal axes of the conventional cell.", "The remaining notes are on the crystal's structure and ground state.", "r²SCAN can choose the wrong magnetic order, or give one to a crystal that really has none."], "caution": "Some of these results are doubtful; see the notes after them.", "structure": {"cell": {"a": 13.589, "b": 5.303, "c": 14.627, "beta": 92.18}, "sites": [["Ba", "8f", 0.1947, 0.4489, 0.1183], ["Ca", "4e", 0, 0.9211, 0.25], ["Cu", "4a", 0, 0, 0], ["Cu", "8f", 0.1182, 0.4831, 0.3765], ["F", "8f", 0.0118, 0.4421, 0.6591], ["F", "8f", 0.0593, 0.0514, 0.1158], ["F", "8f", 0.081, 0.2938, 0.4809], ["F", "8f", 0.128, 0.1979, 0.2978], ["F", "8f", 0.1191, 0.2215, 0.9526], ["F", "8f", 0.1602, 0.3037, 0.7792], ["F", "8f", 0.2513, 0.0601, 0.5815]], "relaxed_in": "r²SCAN", "starting_structure": "a calculated one from the Materials Project"}, "values": {"conductivity_W_per_m_K": 1.2, "conductivity_by_axis_W_per_m_K": {"a": 1.0, "b": 1.5, "c": 1.2}, "isotopically_pure_conductivity_W_per_m_K": 1.2, "conductivity_in_100_nm_grains_W_per_m_K": 1.1, "conductivity_by_axis_within_one_100_nm_grain_W_per_m_K": {"a": 0.93, "b": 1.4, "c": 1.1}, "frequency_below_which_heat_is_carried_in_100_nm_grains_cm-1": {"50%": 46, "90%": 176}, "percent_of_heat_by_the_lowest_three_branches_in_100_nm_grains": 59, "lattice_thermal_diffusivity_mm2_per_s": 0.46, "isochoric_heat_capacity_MJ_per_m3_K": 2.71, "heat_carriers": {"median_free_path_nm": 13, "median_speed_km_per_s": 2.2, "median_lifetime_ps": 4.7, "percent_of_heat_capacity_that_carries_half_the_heat": 0.49}, "frequency_below_which_heat_is_carried_cm-1": {"50%": 42, "90%": 145}, "percent_of_heat_by_frequency_cm-1": {"0 to 50": 63, "50 to 100": 21, "100 to 150": 5, "150 to 200": 2, "200 to 250": 2, "250 to 300": 1, "over 300": 5}, "percent_of_heat_by_branch": {"1": 27, "2": 25, "3": 12, "4": 5, "5": 6, "6": 1, "7 to 120": 24}, "modes_that_carry_the_most_heat": [{"branch": 3, "at": "q = (0, 1/7, 0)", "equivalent_wavevectors": 2, "frequency_cm-1": 42, "speed_km_per_s": 4.5, "lifetime_ps": 7.4, "percent_of_heat": 4.8}, {"branch": 1, "at": "q = (0, 0, 1/3)", "equivalent_wavevectors": 2, "frequency_cm-1": 18, "speed_km_per_s": 2.3, "lifetime_ps": 26, "percent_of_heat": 3.8}, {"branch": 1, "at": "q = (1/3, 1/7, 0)", "equivalent_wavevectors": 4, "frequency_cm-1": 29, "speed_km_per_s": 2.3, "lifetime_ps": 13, "percent_of_heat": 3.4}, {"branch": 1, "at": "q = (1/3, 0, 0)", "equivalent_wavevectors": 2, "frequency_cm-1": 19, "speed_km_per_s": 2.2, "lifetime_ps": 22, "percent_of_heat": 3.2}, {"branch": 2, "at": "q = (0, 1/7, 1/3)", "equivalent_wavevectors": 4, "frequency_cm-1": 31, "speed_km_per_s": 2.5, "lifetime_ps": 9.3, "percent_of_heat": 3.0}, {"branch": 2, "at": "q = (0, 0, 1/3)", "equivalent_wavevectors": 2, "frequency_cm-1": 19, "speed_km_per_s": 2.5, "lifetime_ps": 18, "percent_of_heat": 3.0}, {"branch": 2, "at": "q = (1/3, 1/7, 0)", "equivalent_wavevectors": 4, "frequency_cm-1": 30, "speed_km_per_s": 2.4, "lifetime_ps": 9.6, "percent_of_heat": 2.9}, {"branch": 2, "at": "q = (0, 1/7, 0)", "equivalent_wavevectors": 2, "frequency_cm-1": 24, "speed_km_per_s": 2.6, "lifetime_ps": 12, "percent_of_heat": 2.7}], "heat_capacity_weighted_anharmonic_linewidth_percent_of_frequency": 4.2, "cubic_forces_at_classical_thermal_displacements_percent_of_harmonic": 21, "four_phonon_percent_of_heat_carrying_phonons_scattering": 12, "tunnelling_percent_of_conductivity": 37}, "ground_state": {"method": "r²SCAN", "program": "dft", "energy_above_hull_meV_per_atom": 0, "magnetic_order": "antiferromagnetic"}, "notes_on_the_results": {"notes": ["The forces are those of the antiferromagnetic state that was calculated, at 0 K. Its spins then have less symmetry than the crystal, so the fit averages the force constants over their domains, and misses the harmonic forces by 0.9%. Heat that the spins carry is left out, and so is their scattering of phonons. That scattering would lower the lattice's part, above all where the spins are disordered. In our test at 300 K, MnF₂, MnO and MnTe, and NiO and Fe₂O₃ with a U, came out at 0.7 to 1.4 times their measured conductivities, but Cr₂O₃ at 3.4 times.", "The conductivity would be 10% higher without four-phonon scattering, and unchanged in the relaxation-time approximation.", "Our own correction for the longest sound waves, which phono3py's mesh samples poorly, gives 12% of the conductivity.", "The grains' walls are taken to scatter every phonon. The conductivity in grains includes 0.46 W/(m K) of tunnelling, which was calculated again with the walls' scattering added to the modes' widths. The values by axis within one grain include tunnelling.", "Tunnelling isn't calculated again for the mean values without four-phonon scattering and with one isotope of each element, but is held at 0.46 W/(m K).", "By the fitted force constants, the lowest optical mode at Γ is 44 cm⁻¹, moving the atoms mostly along a, with 42% of its kinetic energy on F (11% on F7), 31% on Ba and 27% on Cu (15% on Cu1 and 12% on Cu2); and the lowest mode of the waves that double the cell, at q = (0, 0, 1/2), is 26 cm⁻¹, moving the atoms mostly along a, with 39% of its kinetic energy on Ba, 34% on F and 23% on Cu (15% on Cu2). Under 40 cm⁻¹ the fit can be off by tens of cm⁻¹, and can hide a weak instability. A mode can be low because its atoms are heavy, so these shares needn't show which atom is held most loosely.", "At 300 K its phonons are strongly damped. Heat then also shifts their frequencies, which is left out, and can change the value by a third or more.", "A separate calculation of its harmonic spectrum, by frozen waves, found no imaginary mode at its own wavevectors.", "The remaining notes are on the crystal's structure and ground state.", "Without a U, the gap in r²SCAN of a compound with moments on an open d shell can be several times too narrow."]}, "run_times": {"this_property": ["Drawing of randomly displaced supercells: 12 s on 4 vCPUs (Intel Xeon).", "r²SCAN single point, 22 runs (spin-polarised): from 14 min (400 atoms, 2×2×2 k-mesh) to 47 min (400 atoms, 12 k-points) on 32 vCPUs (Intel Xeon), summing to 8.5 h.", "r²SCAN single point, 18 runs (spin-polarised): from 9.5 min (240 atoms, 8 k-points) to 39 min (320 atoms, 6 k-points) on 16 vCPUs, summing to 6.1 h.", "PBEsol+U single point, 3 runs (80 atoms, spin-polarised): from 23 s (12 k-points) to 81 s (40 k-points) on 16 vCPUs, summing to 2.5 min.", "PBEsol+U search for the lowest filling of the orbitals (80 atoms, 4 k-points, spin-polarised, light settings): 56 s on 16 vCPUs (Intel Xeon).", "PBEsol+U relaxation (80 atoms, 12 k-points, spin-polarised, 7 steps): 1.8 min on 16 vCPUs (Intel Xeon).", "PBEsol+U single point with band energies, 2 runs (80 atoms, 40 k-points, spin-polarised): 3.8 min (bands at 36 k-points) and 6.5 min (bands at 23 k-points) on 16 vCPUs (Intel Xeon).", "PBEsol+U DFPT permittivity and Born charges with their ground state (80 atoms, 18 k-points, further k-points of its own for the field's response, spin-polarised): 15 min on 16 vCPUs (Intel Xeon).", "phono3py and FourPhonon, phonon Boltzmann transport with three-phonon scattering and randomly sampled four-phonon processes, after a fit of force constants to given forces (40 atoms, 126 three-phonon q-points): 19 min on 16 vCPUs (AMD EPYC).", "Together these used 384 vCPU-hours."]}}